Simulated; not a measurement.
{"formula": "YCoIrSi2", "space_group": "I-4m2", "property": "relaxed structure and formation energy", "method": {"name": "r²SCAN", "program": "dft", "known_error": "On alloys and other crystals with few anions or none in our tests, it missed measured formation enthalpies by 0.05 eV per atom and volumes by 1.5% on average. Its competing phases and elements may have used any of our builds. Put on one zero, their energies agreed within 0.13 meV per atom in nine of ten, but about one magnetic run in fifty ended in another state."}, "notes": ["A learned potential took the relaxation's first steps, and DFT finished it. No distortion of lower symmetry was looked for, except any that an order of spins or orbitals brings, so the crystal may be unstable against one.", "The values with spin–orbit coupling rest on a further run, with no atom moved. All the others leave it out.", "The hull is built from a list of measured and predicted phases of these elements, in the same method. Most of those were relaxed by a learned potential and then loosely by DFT, which in a few left the potential's cell as it was.", "In our tests the cohesive energies of 22 transition metals missed by 0.4 eV per atom on average, and a compound carries its elements' errors in proportion.", "The states at the Fermi level are averaged over about 0.1 eV.", "The formation energy is relative to hcp Y (ferromagnetic in r²SCAN, unlike the real metal; the moments lower that metal by about 40 meV per Y atom), ferromagnetic fcc Co (lower in r²SCAN than its usual form), fcc Ir and diamond Si.", "Our list of phases has no other structure of this formula, so none was compared.", "r²SCAN puts the magnetic metals Cr, Fe and Co too low in energy beside many of their compounds, so one that has been made can seem unstable, most of all where that element is among its competing phases. In our tests, the formation energies of CoSb, Co₂P, Zr₂Co, HfCo₂, FeGe, FeSi and Cr₃Si lay about 0.1 to 0.2 eV per atom above measured ones, but those of Pt's alloys with Cr or Fe (CrPt₃, FePt, FePt₃ and Fe₃Pt) lay about as far below."], "structure": {"cell": {"a": 3.956, "c": 9.908}, "sites": [["Y", "2a", 0, 0, 0], ["Co", "2c", 0, 0.5, 0.25], ["Ir", "2d", 0, 0.5, 0.75], ["Si", "4e", 0, 0, 0.3755]], "relaxed_in": "r²SCAN", "before_relaxation": {"source": "a calculated one from the Open Quantum Materials Database", "space_group": "I-4m2", "cell": {"a": 3.97, "c": 9.953}, "sites": [["Y", "2a", 0, 0, 0], ["Co", "2c", 0, 0.5, 0.25], ["Ir", "2d", 0, 0.5, 0.75], ["Si", "4e", 0, 0, 0.3769]]}}, "values": {"formation_energy_eV_per_atom": -0.969, "energy_above_hull_meV_per_atom": 0, "cohesive_energy_eV_per_atom": 6.03, "band_gap_eV": 0.0, "states_at_fermi_level_per_eV_per_atom": 0.37, "unenhanced_sommerfeld_coefficient_mJ_per_K2_per_mol_of_atoms": 0.87, "density_g_per_cm3": 8.49, "volume_Å3_per_atom": 15.5, "magnetic_order": "none", "formation_energy_with_spin_orbit_eV_per_atom": -0.964, "band_gap_with_spin_orbit_eV": 0.0, "states_at_fermi_level_with_spin_orbit_per_eV_per_atom": 0.37, "dimensions_of_bonding": 3, "is_polar": false, "nearest_neighbours_Å": {"Co–Si": 2.34, "Ir–Si": 2.34, "Y–Si": 3.06}, "neighbours": {"Y": "8 Si at 3.06 Å, 4 Co at 3.17 Å and 4 Ir at 3.17 Å", "Co": "4 Si at 2.34 Å, 4 Ir at 2.80 Å and 4 Y at 3.17 Å", "Ir": "4 Si at 2.34 Å, 4 Co at 2.80 Å and 4 Y at 3.17 Å", "Si": "2 Co at 2.34 Å, 2 Ir at 2.34 Å, 1 Si at 2.47 Å and 4 Y at 3.06 Å"}, "shortest_distances_of_other_pairs_Å": {"Y–Y": 3.96, "Co–Co": 3.96, "Ir–Ir": 3.96}, "lowest_mixture_of_other_formulas": [{"formula": "YCo2Si2", "space_group": "I4/mmm", "share_of_atoms": 0.5, "formation_energy_eV_per_atom": -0.76, "structure_is_from": "the Materials Project"}, {"formula": "YIr2Si2", "space_group": "I4/mmm", "share_of_atoms": 0.5, "formation_energy_eV_per_atom": -1.175, "structure_is_from": "the Materials Project"}], "energy_above_that_mixture_meV_per_atom": -2}, "notes_on_the_results": {"notes": ["The relaxed crystal is itself among the listed phases, one from Alexandria.", "No lower state came from starting with parallel or opposed spins."]}, "run_times": {"relaxation_and_ground_state": ["The learned potential PET-OMat, first guess at the structure, which DFT may not use (5 atoms): 9 s on 4 vCPUs (Intel Xeon).", "r²SCAN single point, 10 runs: from 6 s (5 atoms, 400 k-points, light settings) to 21 s (10 atoms, 200 k-points, spin-polarised, light settings) on 4 vCPUs (AMD EPYC), summing to 1.8 min.", "r²SCAN single point (10 atoms, 288 k-points, spin-polarised, light settings): 19 s on 16 vCPUs (AMD EPYC).", "r²SCAN relaxation, 2 runs (5 atoms): 16 s (512 k-points, 6 steps) and 16 s (1,125 k-points, 4 steps) on 4 vCPUs (AMD EPYC).", "r²SCAN single point with band energies (5 atoms, 576 k-points, bands at 284 k-points): 18 s on 4 vCPUs (AMD EPYC).", "r²SCAN single point with density of states (5 atoms, 243 k-points, 1,944-point k-mesh for the density of states): 12 s on 4 vCPUs (AMD EPYC).", "r²SCAN+SOC single point with density of states (5 atoms, 243 k-points, 1,944-point k-mesh for the density of states): 11 s on 16 vCPUs (AMD EPYC).", "Together these used 20 vCPU-minutes."]}}